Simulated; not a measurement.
{"formula": "GeHTe", "space_group": "P-1", "property": "effective masses", "method": {"name": "r²SCAN+rVV10 without spin–orbit coupling or phonons, as the bare bands' conductivity masses, averaged over each edge's carriers at 300 K", "program": "The DFT code and BoltzTraP2 26.3.1"}, "notes": ["A carrier's mass is the harmonic mean over directions.", "The distance to the next band is the least at one k-point, among the states within 0.1 eV of the edge.", "Spin–orbit coupling on its heavy atoms can change the masses markedly.", "Coordinates of k are in the reciprocal axes of the conventional cell."], "caution": "Some of these results are doubtful; see the notes after them.", "values": {"electron_mass_mₑ": 0.14, "electron_masses_by_direction_mₑ": {"at 12° from [1−10]": 0.089, "at 20° from [110]": 0.098, "normal to the ab plane": 20}, "electron_mass_within_layers_mₑ": 0.094, "electron_density_of_states_mass_mₑ": 0.42, "effective_density_of_conduction_states_at_300_K_per_cm3": 6.9e+18, "conduction_bottom_at": "zone-boundary point k = (0, 0.5, −0.5)", "distance_to_the_next_conduction_band_eV": 0.41, "hole_mass_mₑ": 0.33, "hole_masses_by_direction_mₑ": {"at 3° from a": 0.13, "at 3° from b": 0.64, "at 2° from the normal to the ab plane": 21}, "hole_mass_within_layers_mₑ": 0.22, "hole_density_of_states_mass_mₑ": 1.8, "effective_density_of_valence_states_at_300_K_per_cm3": 5.9e+19, "valence_top_at": "near k = (0.17, 0.01, 0.3)", "distance_to_the_next_valence_band_eV": 1.44}, "structure": {"cell": {"a": 4.006, "b": 4.597, "c": 7.936, "alpha": 90.95, "beta": 75.88, "gamma": 89.91}, "sites": [["Ge", "2i", 0.2175, 0.3166, 0.0661], ["H", "2i", 0.0338, 0.4371, 0.5204], ["Te", "2i", 0.3615, -0.0082, 0.7687]], "relaxed_in": "r²SCAN+rVV10", "starting_structure": "a calculated one from the Alexandria database"}, "ground_state": {"method": "r²SCAN+rVV10", "program": "dft", "energy_above_hull_meV_per_atom": 63, "magnetic_order": "none"}, "notes_on_the_results": {"notes": ["The gap of these bands, 0.17 eV, is well under HSE06's with spin–orbit coupling, 0.35, so a light band's mass is probably too light.", "The remaining notes are on the crystal's structure and ground state.", "In r²SCAN+rVV10, a gap as narrow as this crystal's is often half the real one, or less."], "on_the_method": {"known_error": "These bands' gap is far from HSE06's, which our tests don't cover, and a light band's mass can then be off by a factor of two or more."}}, "run_times": {"this_property": ["r²SCAN+rVV10 single point with band energies, 5 runs (6 atoms, 180 k-points): from 7 s (bands at 202 k-points) to 14 s (bands at 320 k-points) on 16 vCPUs (Intel Xeon), summing to 52 s.", "r²SCAN+rVV10 single point with band energies (6 atoms, 180 k-points, bands at 1 k-point): 20 s on 4 vCPUs (Intel Xeon).", "BoltzTraP2, band interpolation and Boltzmann transport (6 atoms, 3 bands, 714 irreducible k-points): 19 s on 4 vCPUs (AMD EPYC).", "Together these used 16 vCPU-minutes."]}}